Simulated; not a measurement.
{"material": "amorphous In₀.₅Mg₀.₅O₀.₇₆N₀.₃₃ on GaN", "family": "amorphous insulators on GaN and silicon carbide", "design": {"channel": "GaN", "host": "Mg", "guest": "In", "share": 0.5, "nitrogen": 0.3}, "what": "one periodic stack of amorphous In₀.₅Mg₀.₅O₀.₇₆N₀.₃₃ and GaN(0001), with two interfaces", "formula": "Ga120In33Mg33H18N143O57", "method": "Quenched from the melt with the learned potential PET-MAD, and partly relaxed in r²SCAN with the channel's inner planes held. The barriers use this stack's line-up, HSE06 edges for the channel, and dielectric-dependent PBE0 edges for the vibrating glass. The channel is two mirrored halves, whose backs are capped with hydrogen and face each other across a gap.", "check_against_measurements": {"summary": "Barriers for holes were compared with 18 photoemission values from three groups, mostly of simple oxides on GaN. A change of insulator within one group's values was 0.63 eV off, against 1.03 eV for predicting no change, but among the metal oxides alone it was hardly better than predicting no change. Barriers for electrons failed the same check (1.6 eV off, no better than no change), and oxynitrides, the interface's own dipole and the other properties are unchecked.", "properties": {"barrier for holes": {"bar": "missed, with an error in a change of 0.63 eV, where 0.5 was allowed and predicting no change gives 1.03", "least_change_taken_as_resolved": "0.65 eV"}}, "failed": {"barrier for electrons": "an error in a change of 1.63 eV, against a bar of 0.50 and 1.60 for predicting no change"}}, "known_limit": "Against 12 measured cases on GaN and SiC, ten of this method's conduction edges were within about 0.8 eV, as often high as low. MgO's was about 3 eV too low, and that of an oxide of Al and Ti 1.5 eV too high. So a change in the barrier for electrons between insulators was no better than predicting none.", "caveats": ["By our own rule, a cell is partly crystallised if its cations' strongest Bragg peak is over half a perfect crystal's. Glassy ones have 0.15 to 0.4 of it, and some lie between.", "The hybrid's gaps of these glasses can miss those of real films by about 2 eV either way. Silica's is 9.9 eV against a measured 8.9 (Afanas'ev and Stesmans, 2000), and MgO's barriers on GaN are 2.3 eV for holes and 0.1 for electrons, against a measured 1.2 and 2.8 (Supardan and colleagues, 2019)."], "why_null": "On GaN, this method put the conduction edge about 3 eV too low for MgO, and 1.5 eV too high for an oxide of Al and Ti, so it gives no barrier for electrons for insulators like those.", "against_photoemission": "This very pair wasn't compared. In the check's MgO on GaN, the insulator's conduction edge over the channel's valence edge is 2.91 eV below one group's measured value, and the barrier for holes is 1.12 eV above one group's measured value. Nitrogen moves the valence edge, and this design may miss by another amount.", "quench_ps": 13.8, "partly_crystallised": false, "strongest_bragg_peak_of_the_cations": 0.294, "barriers_ev": {"electrons": null, "holes": 0.553}, "r2scan_gap_at_one_k_point_ev": 1.054, "largest_force_left_ev_angstrom": 0.464, "structure_from_learned_potential": {"lattice_angstrom": [[9.567, 5.524, 0.0], [-9.567, 5.524, 0.0], [0.0, 0.0, 49.89]], "sites_fractional": [["Ga", 0.9969, 0.4992, 0.5618], ["Ga", 0.1667, 0.8327, 0.5619], ["Ga", 0.9962, 0.9991, 0.5647], ["Ga", 0.162, 0.3332, 0.5647], ["Ga", 0.3391, 0.6691, 0.5621], ["Ga", 0.3288, 0.1671, 0.5628], ["Ga", 0.5005, 0.5008, 0.5546], ["Ga", 0.6679, 0.8368, 0.5619], ["Ga", 0.5009, 0.0025, 0.5646], ["Ga", 0.6684, 0.3361, 0.5614], ["Ga", 0.8344, 0.6671, 0.5612], ["Ga", 0.8301, 0.166, 0.5628], ["N", 0.1687, 0.665, 0.5499], ["N", 0.3335, 0.0007, 0.5499], ["N", 0.1618, 0.1674, 0.55], ["N", 0.3313, 0.4987, 0.5496], ["N", 0.5002, 0.8361, 0.5494], ["N", 0.4996, 0.3333, 0.5487], ["N", 0.6669, 0.6687, 0.5487], ["N", 0.8339, 0.0021, 0.5493], ["N", 0.6645, 0.1672, 0.5495], ["N", 0.8335, 0.5004, 0.5482], ["N", 0.0014, 0.8358, 0.5495], ["N", 0.9976, 0.333, 0.5498], ["Ga", 0.1667, 0.6666, 0.5106], ["Ga", 0.3339, 1.0, 0.5109], ["Ga", 0.1653, 0.1663, 0.5112], ["Ga", 0.3303, 0.4992, 0.5097], ["Ga", 0.5002, 0.8345, 0.5106], ["Ga", 0.4998, 0.331, 0.5094], ["Ga", 0.6687, 0.669, 0.5093], ["Ga", 0.8346, 0.0011, 0.5106], ["Ga", 0.6664, 0.1659, 0.5106], ["Ga", 0.8336, 0.4999, 0.5098], ["Ga", 0.001, 0.835, 0.5106], ["Ga", 0.9995, 0.3327, 0.5108], ["N", 0.0, 0.5, 0.4975], ["N", 0.1667, 0.8333, 0.4975], ["N", 0.0, 0.0, 0.4975], ["N", 0.1667, 0.3333, 0.4975], ["N", 0.3333, 0.6667, 0.4975], ["N", 0.3333, 0.1667, 0.4975], ["N", 0.5, 0.5, 0.4975], ["N", 0.6667, 0.8333, 0.4975], ["N", 0.5, 0.0, 0.4975], ["N", 0.6667, 0.3333, 0.4975], ["N", 0.8333, 0.6667, 0.4975], ["N", 0.8333, 0.1667, 0.4975], ["Ga", 0.0, 0.5, 0.4583], ["Ga", 0.1667, 0.8333, 0.4583], ["Ga", 0.0, 0.0, 0.4583], ["Ga", 0.1667, 0.3333, 0.4583], ["Ga", 0.3333, 0.6667, 0.4583], ["Ga", 0.3333, 0.1667, 0.4583], ["Ga", 0.5, 0.5, 0.4583], ["Ga", 0.6667, 0.8333, 0.4583], ["Ga", 0.5, 0.0, 0.4583], ["Ga", 0.6667, 0.3333, 0.4583], ["Ga", 0.8333, 0.6667, 0.4583], ["Ga", 0.8333, 0.1667, 0.4583], ["N", 0.1667, 0.6667, 0.4454], ["N", 0.3333, 1.0, 0.4454], ["N", 0.1667, 0.1667, 0.4454], ["N", 0.3333, 0.5, 0.4454], ["N", 0.5, 0.8333, 0.4454], ["N", 0.5, 0.3333, 0.4454], ["N", 0.6667, 0.6667, 0.4454], ["N", 0.8333, 1.0, 0.4454], ["N", 0.6667, 0.1667, 0.4454], ["N", 0.8333, 0.5, 0.4454], ["N", 0.0, 0.8333, 0.4454], ["N", 1.0, 0.3333, 0.4454], ["Ga", 0.1667, 0.6667, 0.4062], ["Ga", 0.3333, 1.0, 0.4062], ["Ga", 0.1667, 0.1667, 0.4062], ["Ga", 0.3333, 0.5, 0.4062], ["Ga", 0.5, 0.8333, 0.4062], ["Ga", 0.5, 0.3333, 0.4062], ["Ga", 0.6667, 0.6667, 0.4062], ["Ga", 0.8333, 1.0, 0.4062], ["Ga", 0.6667, 0.1667, 0.4062], ["Ga", 0.8333, 0.5, 0.4062], ["Ga", 0.0, 0.8333, 0.4062], ["Ga", 1.0, 0.3333, 0.4062], ["N", 0.0, 0.5, 0.3934], ["N", 0.1667, 0.8333, 0.3934], ["N", 0.0, 0.0, 0.3934], ["N", 0.1667, 0.3333, 0.3934], ["N", 0.3333, 0.6667, 0.3934], ["N", 0.3333, 0.1667, 0.3934], ["N", 0.5, 0.5, 0.3934], ["N", 0.6667, 0.8333, 0.3934], ["N", 0.5, 0.0, 0.3934], ["N", 0.6667, 0.3333, 0.3934], ["N", 0.8333, 0.6667, 0.3934], ["N", 0.8333, 0.1667, 0.3934], ["Ga", 0.0, 0.5, 0.3542], ["Ga", 0.1667, 0.8333, 0.3542], ["Ga", 0.0, 0.0, 0.3542], ["Ga", 0.1667, 0.3333, 0.3542], ["Ga", 0.3333, 0.6667, 0.3542], ["Ga", 0.3333, 0.1667, 0.3542], ["Ga", 0.5, 0.5, 0.3542], ["Ga", 0.6667, 0.8333, 0.3542], ["Ga", 0.5, 0.0, 0.3542], ["Ga", 0.6667, 0.3333, 0.3542], ["Ga", 0.8333, 0.6667, 0.3542], ["Ga", 0.8333, 0.1667, 0.3542], ["N", 0.1667, 0.6667, 0.3413], ["N", 0.3333, 1.0, 0.3413], ["N", 0.1667, 0.1667, 0.3413], ["N", 0.3333, 0.5, 0.3413], ["N", 0.5, 0.8333, 0.3413], ["N", 0.5, 0.3333, 0.3413], ["N", 0.6667, 0.6667, 0.3413], ["N", 0.8333, 1.0, 0.3413], ["N", 0.6667, 0.1667, 0.3413], ["N", 0.8333, 0.5, 0.3413], ["N", 0.0, 0.8333, 0.3413], ["N", 1.0, 0.3333, 0.3413], ["H", 0.3333, 1.0, 0.3209], ["H", 0.1667, 0.1667, 0.3209], ["H", 0.3333, 0.5, 0.3209], ["H", 0.5, 0.8333, 0.3209], ["H", 0.6667, 0.6667, 0.3209], ["H", 0.6667, 0.1667, 0.3209], ["H", 0.8333, 0.5, 0.3209], ["H", 0.0, 0.8333, 0.3209], ["H", 1.0, 0.3333, 0.3209], ["Ga", 0.9969, 0.4898, 0.0023], ["Ga", 0.1564, 0.8239, 0.9979], ["Ga", 0.9983, 0.9993, 0.002], ["Ga", 0.1702, 0.3305, 0.0008], ["Ga", 0.3274, 0.6611, 0.0009], ["Ga", 0.3316, 0.1607, 0.9998], ["Ga", 0.5012, 0.497, 0.0001], ["Ga", 0.6625, 0.8306, 0.9978], ["Ga", 0.4923, 0.993, 0.9975], ["Ga", 0.6637, 0.3295, 0.9993], ["Ga", 0.8272, 0.6581, 0.0007], ["Ga", 0.831, 0.1614, 0.9998], ["N", 0.1612, 0.662, 0.0132], ["N", 0.3267, 0.99, 0.0122], ["N", 0.167, 0.1639, 0.0138], ["N", 0.3343, 0.4976, 0.0135], ["N", 0.4969, 0.8304, 0.012], ["N", 0.4986, 0.3289, 0.0129], ["N", 0.6648, 0.6668, 0.0126], ["N", 0.8273, 0.9947, 0.0128], ["N", 0.6622, 0.1607, 0.0115], ["N", 0.8295, 0.4933, 0.0134], ["N", 0.9939, 0.828, 0.0131], ["N", 0.999, 0.3235, 0.0136], ["Ga", 0.1665, 0.6672, 0.052], ["Ga", 0.3326, 0.9982, 0.0512], ["Ga", 0.1673, 0.1667, 0.0523], ["Ga", 0.3337, 0.4998, 0.0521], ["Ga", 0.5003, 0.8337, 0.0513], ["Ga", 0.4998, 0.3327, 0.0518], ["Ga", 0.6666, 0.6675, 0.0517], ["Ga", 0.832, 0.999, 0.0519], ["Ga", 0.6656, 0.1657, 0.0512], ["Ga", 0.8324, 0.499, 0.0522], ["Ga", 0.9999, 0.8324, 0.0518], ["Ga", 0.0, 0.3315, 0.0524], ["N", 0.0, 0.5, 0.0649], ["N", 0.1667, 0.8333, 0.0649], ["N", 0.0, 0.0, 0.0649], ["N", 0.1667, 0.3333, 0.0649], ["N", 0.3333, 0.6667, 0.0649], ["N", 0.3333, 0.1667, 0.0649], ["N", 0.5, 0.5, 0.0649], ["N", 0.6667, 0.8333, 0.0649], ["N", 0.5, 0.0, 0.0649], ["N", 0.6667, 0.3333, 0.0649], ["N", 0.8333, 0.6667, 0.0649], ["N", 0.8333, 0.1667, 0.0649], ["Ga", 0.0, 0.5, 0.1041], ["Ga", 0.1667, 0.8333, 0.1041], ["Ga", 0.0, 0.0, 0.1041], ["Ga", 0.1667, 0.3333, 0.1041], ["Ga", 0.3333, 0.6667, 0.1041], ["Ga", 0.3333, 0.1667, 0.1041], ["Ga", 0.5, 0.5, 0.1041], ["Ga", 0.6667, 0.8333, 0.1041], ["Ga", 0.5, 0.0, 0.1041], ["Ga", 0.6667, 0.3333, 0.1041], ["Ga", 0.8333, 0.6667, 0.1041], ["Ga", 0.8333, 0.1667, 0.1041], ["N", 0.1667, 0.6667, 0.1169], ["N", 0.3333, 1.0, 0.1169], ["N", 0.1667, 0.1667, 0.1169], ["N", 0.3333, 0.5, 0.1169], ["N", 0.5, 0.8333, 0.1169], ["N", 0.5, 0.3333, 0.1169], ["N", 0.6667, 0.6667, 0.1169], ["N", 0.8333, 1.0, 0.1169], ["N", 0.6667, 0.1667, 0.1169], ["N", 0.8333, 0.5, 0.1169], ["N", 0.0, 0.8333, 0.1169], ["N", 1.0, 0.3333, 0.1169], ["Ga", 0.1667, 0.6667, 0.1562], ["Ga", 0.3333, 1.0, 0.1562], ["Ga", 0.1667, 0.1667, 0.1562], ["Ga", 0.3333, 0.5, 0.1562], ["Ga", 0.5, 0.8333, 0.1562], ["Ga", 0.5, 0.3333, 0.1562], ["Ga", 0.6667, 0.6667, 0.1562], ["Ga", 0.8333, 1.0, 0.1562], ["Ga", 0.6667, 0.1667, 0.1562], ["Ga", 0.8333, 0.5, 0.1562], ["Ga", 0.0, 0.8333, 0.1562], ["Ga", 1.0, 0.3333, 0.1562], ["N", 0.0, 0.5, 0.169], ["N", 0.1667, 0.8333, 0.169], ["N", 0.0, 0.0, 0.169], ["N", 0.1667, 0.3333, 0.169], ["N", 0.3333, 0.6667, 0.169], ["N", 0.3333, 0.1667, 0.169], ["N", 0.5, 0.5, 0.169], ["N", 0.6667, 0.8333, 0.169], ["N", 0.5, 0.0, 0.169], ["N", 0.6667, 0.3333, 0.169], ["N", 0.8333, 0.6667, 0.169], ["N", 0.8333, 0.1667, 0.169], ["Ga", 0.0, 0.5, 0.2082], ["Ga", 0.1667, 0.8333, 0.2082], ["Ga", 0.0, 0.0, 0.2082], ["Ga", 0.1667, 0.3333, 0.2082], ["Ga", 0.3333, 0.6667, 0.2082], ["Ga", 0.3333, 0.1667, 0.2082], ["Ga", 0.5, 0.5, 0.2082], ["Ga", 0.6667, 0.8333, 0.2082], ["Ga", 0.5, 0.0, 0.2082], ["Ga", 0.6667, 0.3333, 0.2082], ["Ga", 0.8333, 0.6667, 0.2082], ["Ga", 0.8333, 0.1667, 0.2082], ["N", 0.1667, 0.6667, 0.2211], ["N", 0.3333, 1.0, 0.2211], ["N", 0.1667, 0.1667, 0.2211], ["N", 0.3333, 0.5, 0.2211], ["N", 0.5, 0.8333, 0.2211], ["N", 0.5, 0.3333, 0.2211], ["N", 0.6667, 0.6667, 0.2211], ["N", 0.8333, 1.0, 0.2211], ["N", 0.6667, 0.1667, 0.2211], ["N", 0.8333, 0.5, 0.2211], ["N", 0.0, 0.8333, 0.2211], ["N", 1.0, 0.3333, 0.2211], ["H", 0.3333, 1.0, 0.2415], ["H", 0.1667, 0.1667, 0.2415], ["H", 0.3333, 0.5, 0.2415], ["H", 0.5, 0.8333, 0.2415], ["H", 0.6667, 0.6667, 0.2415], ["H", 0.6667, 0.1667, 0.2415], ["H", 0.8333, 0.5, 0.2415], ["H", 0.0, 0.8333, 0.2415], ["H", 1.0, 0.3333, 0.2415], ["Mg", 0.5115, 0.3312, 0.6172], ["O", 0.0332, 0.1739, 0.9223], ["O", 0.2375, 0.0834, 0.912], ["N", 0.5049, 0.4782, 0.641], ["N", 0.4163, 0.0473, 0.8634], ["Mg", 0.9494, 0.831, 0.9505], ["Mg", 0.5551, 0.2908, 0.7849], ["O", 0.1459, 0.0073, 0.8171], ["N", 0.7014, 0.985, 0.8402], ["O", 0.5061, 0.1968, 0.646], ["O", 0.2716, 0.1759, 0.7477], ["In", 0.3133, 0.4727, 0.6308], ["N", 0.9147, 0.3842, 0.8519], ["In", 0.925, 0.8036, 0.7209], ["O", 0.0541, 0.4357, 0.9122], ["O", 0.7532, 0.6519, 0.6963], ["In", 0.2334, 0.6104, 0.8957], ["N", 0.5097, 0.0098, 0.6029], ["O", 0.7929, 0.6184, 0.7477], ["In", 0.4085, 0.2091, 0.8851], ["O", 0.6337, 0.3723, 0.82], ["O", 0.4733, 0.435, 0.789], ["N", 0.2231, 0.8179, 0.7588], ["In", 0.4458, 0.5183, 0.8808], ["In", 0.465, 0.8039, 0.9413], ["N", 0.9668, 0.6744, 0.8075], ["Mg", 0.8203, 0.4596, 0.7413], ["O", 0.1666, 0.9537, 0.6453], ["O", 0.1869, 0.3353, 0.9635], ["O", 0.3521, 0.1031, 0.6944], ["O", 0.0653, 0.7561, 0.6992], ["O", 0.8341, 0.1629, 0.9616], ["Mg", 0.4765, 0.0632, 0.6744], ["Mg", 0.3603, 0.097, 0.8276], ["O", 0.3491, 0.6642, 0.6], ["In", 0.6987, 0.9665, 0.7951], ["Mg", 0.525, 0.6471, 0.7842], ["In", 0.8691, 0.7543, 0.7821], ["Mg", 0.4342, 0.217, 0.7264], ["O", 0.0577, 0.2694, 0.8172], ["Mg", 0.8204, 0.0025, 0.62], ["In", 0.3358, 0.0113, 0.619], ["In", 0.5136, 0.8387, 0.6199], ["O", 0.8178, 0.1658, 0.6001], ["O", 0.2398, 0.6922, 0.8566], ["N", 0.2159, 0.2709, 0.6569], ["O", 0.0075, 0.9828, 0.6966], ["O", 0.994, 0.5063, 0.5992], ["In", 0.4071, 0.3002, 0.6713], ["In", 0.1087, 0.6506, 0.7842], ["N", 0.4889, 0.6071, 0.8421], ["Mg", 0.0254, 0.8288, 0.8361], ["Mg", 0.3509, 0.5011, 0.949], ["Mg", 0.1607, 0.9544, 0.6838], ["In", 0.2954, 0.9735, 0.941], ["Mg", 0.0404, 0.3582, 0.7846], ["N", 0.9949, 0.929, 0.7562], ["O", 0.1877, 0.5564, 0.6455], ["N", 0.4827, 0.989, 0.9582], ["In", 0.5984, 0.0484, 0.8701], ["Mg", 0.1255, 0.4702, 0.8411], ["O", 0.8238, 0.3563, 0.644], ["N", 0.4201, 0.0872, 0.7899], ["O", 0.8912, 0.1557, 0.6517], ["O", 0.834, 0.6566, 0.597], ["In", 0.0352, 0.1604, 0.6789], ["O", 0.8161, 0.6845, 0.8506], ["Mg", 0.3778, 0.5515, 0.7128], ["Mg", 0.4924, 0.4278, 0.8276], ["Mg", 0.2552, 0.8629, 0.8761], ["Mg", 0.4028, 0.9092, 0.7787], ["In", 0.6731, 0.6573, 0.6575], ["In", 0.8897, 0.1768, 0.8439], ["In", 0.8716, 0.711, 0.8911], ["In", 0.9889, 0.1112, 0.7453], ["O", 0.823, 0.6418, 0.9634], ["O", 0.319, 0.6443, 0.9644], ["O", 0.1671, 0.8153, 0.5997], ["In", 0.7074, 0.1525, 0.736], ["O", 0.0762, 0.8575, 0.8736], ["O", 0.2265, 0.4408, 0.8718], ["N", 0.1568, 0.3411, 0.6025], ["N", 0.3388, 0.1835, 0.5997], ["Mg", 0.0188, 0.3204, 0.9467], ["N", 0.9815, 0.9901, 0.603], ["In", 0.8319, 0.5007, 0.8313], ["O", 0.6916, 0.8563, 0.6491], ["O", 0.3193, 0.1477, 0.9637], ["O", 0.195, 0.5482, 0.8051], ["O", 0.6732, 0.8428, 0.598], ["N", 0.6437, 0.0882, 0.6968], ["O", 0.9842, 0.4708, 0.7591], ["N", 0.8422, 0.5361, 0.913], ["In", 0.9832, 0.3346, 0.6231], ["In", 0.1596, 0.1595, 0.619], ["In", 0.8386, 0.0017, 0.9371], ["O", 0.6711, 0.3505, 0.5982], ["O", 0.6623, 0.3286, 0.9618], ["O", 0.3475, 0.2581, 0.8456], ["In", 0.2073, 0.001, 0.7737], ["Mg", 0.1715, 0.163, 0.9463], ["O", 0.6264, 0.2945, 0.7457], ["Mg", 0.8983, 0.5852, 0.6821], ["O", 0.9971, 0.0095, 0.9652], ["Mg", 0.8234, 0.2624, 0.6786], ["N", 0.5104, 0.4037, 0.9032], ["O", 0.2166, 0.581, 0.7095], ["In", 0.6916, 0.776, 0.8402], ["O", 0.9519, 0.2164, 0.7111], ["Mg", 0.3672, 0.6928, 0.8274], ["O", 0.5101, 0.5035, 0.9635], ["Mg", 0.1717, 0.7162, 0.7249], ["O", 0.8795, 0.4275, 0.7051], ["O", 0.131, 0.3329, 0.7528], ["Mg", 0.054, 0.0124, 0.8935], ["O", 0.0298, 0.1327, 0.866], ["O", 0.3096, 0.8158, 0.9113], ["N", 0.8835, 0.8689, 0.9144], ["Mg", 0.6201, 0.5583, 0.7263], ["Mg", 0.8304, 0.5052, 0.6183], ["Mg", 0.2999, 0.6745, 0.6741], ["N", 0.1205, 0.8106, 0.9598], ["In", 0.8532, 0.3757, 0.8928], ["O", 0.4759, 0.8017, 0.7948], ["In", 0.9887, 0.8192, 0.62], ["O", 0.4218, 0.8705, 0.6591], ["O", 0.6601, 0.8482, 0.96], ["N", 0.8194, 0.128, 0.7671], ["O", 0.4846, 0.6825, 0.6855], ["N", 0.7187, 0.7875, 0.7979], ["In", 0.6466, 0.4795, 0.9382], ["In", 0.6077, 0.8964, 0.6829], ["Mg", 0.1737, 0.6496, 0.613], ["Mg", 0.0445, 0.4134, 0.7246], ["Mg", 0.0844, 0.2879, 0.8918], ["In", 0.9961, 0.6083, 0.9443], ["O", 0.9878, 0.4544, 0.9665], ["O", 0.8675, 0.6514, 0.6478], ["O", 0.411, 0.6221, 0.9149], ["O", 0.4496, 0.3976, 0.7104], ["In", 0.6595, 0.163, 0.9424], ["N", 0.7305, 0.1576, 0.9031], ["Mg", 0.6709, 0.1984, 0.6192], ["In", 0.3301, 0.3737, 0.7595], ["Mg", 0.1517, 0.1747, 0.8342], ["O", 0.475, 0.5874, 0.7464]]}, "structure_after_r2scan": {"lattice_angstrom": [[9.567, 5.524, 0.0], [-9.567, 5.524, 0.0], [0.0, 0.0, 49.89]], "sites_fractional": [["Ga", 0.0002, 0.5013, 0.5618], ["Ga", 0.1693, 0.8337, 0.5618], ["Ga", 0.0002, 0.0012, 0.5649], ["Ga", 0.1655, 0.3352, 0.5649], ["Ga", 0.3421, 0.6705, 0.5621], ["Ga", 0.3315, 0.1695, 0.5629], ["Ga", 0.503, 0.5023, 0.5548], ["Ga", 0.6711, 0.8384, 0.5618], ["Ga", 0.5046, 0.0045, 0.5642], ["Ga", 0.6715, 0.3381, 0.5612], ["Ga", 0.8372, 0.6689, 0.5614], ["Ga", 0.8334, 0.1676, 0.5629], ["N", 0.1717, 0.6668, 0.5498], ["N", 0.3362, 0.0026, 0.5501], ["N", 0.1649, 0.1696, 0.5501], ["N", 0.3338, 0.5003, 0.5496], ["N", 0.5033, 0.8376, 0.5494], ["N", 0.5023, 0.3348, 0.5487], ["N", 0.6697, 0.6702, 0.5488], ["N", 0.8374, 0.004, 0.5494], ["N", 0.6684, 0.1695, 0.5495], ["N", 0.8366, 0.5026, 0.5483], ["N", 0.0043, 0.8375, 0.5496], ["N", 0.0007, 0.3347, 0.55], ["Ga", 0.167, 0.6667, 0.5105], ["Ga", 0.3342, 0.0003, 0.5109], ["Ga", 0.1655, 0.1666, 0.5112], ["Ga", 0.3306, 0.4994, 0.5098], ["Ga", 0.5005, 0.8347, 0.5105], ["Ga", 0.5, 0.3312, 0.5094], ["Ga", 0.6691, 0.6692, 0.5094], ["Ga", 0.8351, 0.0015, 0.5107], ["Ga", 0.6669, 0.1662, 0.5106], ["Ga", 0.834, 0.5002, 0.5099], ["Ga", 0.0012, 0.8352, 0.5106], ["Ga", 0.9998, 0.3329, 0.5109], ["N", 0.0, 0.5, 0.4975], ["N", 0.1667, 0.8333, 0.4975], ["N", 0.0, 0.0, 0.4975], ["N", 0.1667, 0.3333, 0.4975], ["N", 0.3333, 0.6667, 0.4975], ["N", 0.3333, 0.1667, 0.4975], ["N", 0.5, 0.5, 0.4975], ["N", 0.6667, 0.8333, 0.4975], ["N", 0.5, 0.0, 0.4975], ["N", 0.6667, 0.3333, 0.4975], ["N", 0.8333, 0.6667, 0.4975], ["N", 0.8333, 0.1667, 0.4975], ["Ga", 0.0, 0.5, 0.4583], ["Ga", 0.1667, 0.8333, 0.4583], ["Ga", 0.0, 0.0, 0.4583], ["Ga", 0.1667, 0.3333, 0.4583], ["Ga", 0.3333, 0.6667, 0.4583], ["Ga", 0.3333, 0.1667, 0.4583], ["Ga", 0.5, 0.5, 0.4583], ["Ga", 0.6667, 0.8333, 0.4583], ["Ga", 0.5, 0.0, 0.4583], ["Ga", 0.6667, 0.3333, 0.4583], ["Ga", 0.8333, 0.6667, 0.4583], ["Ga", 0.8333, 0.1667, 0.4583], ["N", 0.1667, 0.6667, 0.4454], ["N", 0.3333, 1.0, 0.4454], ["N", 0.1667, 0.1667, 0.4454], ["N", 0.3333, 0.5, 0.4454], ["N", 0.5, 0.8333, 0.4454], ["N", 0.5, 0.3333, 0.4454], ["N", 0.6667, 0.6667, 0.4454], ["N", 0.8333, 1.0, 0.4454], ["N", 0.6667, 0.1667, 0.4454], ["N", 0.8333, 0.5, 0.4454], ["N", 0.0, 0.8333, 0.4454], ["N", 1.0, 0.3333, 0.4454], ["Ga", 0.1667, 0.6667, 0.4062], ["Ga", 0.3333, 1.0, 0.4062], ["Ga", 0.1667, 0.1667, 0.4062], ["Ga", 0.3333, 0.5, 0.4062], ["Ga", 0.5, 0.8333, 0.4062], ["Ga", 0.5, 0.3333, 0.4062], ["Ga", 0.6667, 0.6667, 0.4062], ["Ga", 0.8333, 1.0, 0.4062], ["Ga", 0.6667, 0.1667, 0.4062], ["Ga", 0.8333, 0.5, 0.4062], ["Ga", 0.0, 0.8333, 0.4062], ["Ga", 1.0, 0.3333, 0.4062], ["N", 0.0, 0.5, 0.3934], ["N", 0.1667, 0.8333, 0.3934], ["N", 0.0, 0.0, 0.3934], ["N", 0.1667, 0.3333, 0.3934], ["N", 0.3333, 0.6667, 0.3934], ["N", 0.3333, 0.1667, 0.3934], ["N", 0.5, 0.5, 0.3934], ["N", 0.6667, 0.8333, 0.3934], ["N", 0.5, 0.0, 0.3934], ["N", 0.6667, 0.3333, 0.3934], ["N", 0.8333, 0.6667, 0.3934], ["N", 0.8333, 0.1667, 0.3934], ["Ga", 0.0, 0.5, 0.3542], ["Ga", 0.1667, 0.8333, 0.3542], ["Ga", 0.0, 0.0, 0.3542], ["Ga", 0.1667, 0.3333, 0.3542], ["Ga", 0.3333, 0.6667, 0.3542], ["Ga", 0.3333, 0.1667, 0.3542], ["Ga", 0.5, 0.5, 0.3542], ["Ga", 0.6667, 0.8333, 0.3542], ["Ga", 0.5, 0.0, 0.3542], ["Ga", 0.6667, 0.3333, 0.3542], ["Ga", 0.8333, 0.6667, 0.3542], ["Ga", 0.8333, 0.1667, 0.3542], ["N", 0.1667, 0.6667, 0.3413], ["N", 0.3333, 1.0, 0.3413], ["N", 0.1667, 0.1667, 0.3413], ["N", 0.3333, 0.5, 0.3413], ["N", 0.5, 0.8333, 0.3413], ["N", 0.5, 0.3333, 0.3413], ["N", 0.6667, 0.6667, 0.3413], ["N", 0.8333, 1.0, 0.3413], ["N", 0.6667, 0.1667, 0.3413], ["N", 0.8333, 0.5, 0.3413], ["N", 0.0, 0.8333, 0.3413], ["N", 1.0, 0.3333, 0.3413], ["H", 0.3333, 1.0, 0.3209], ["H", 0.1667, 0.1667, 0.3209], ["H", 0.3333, 0.5, 0.3209], ["H", 0.5, 0.8333, 0.3209], ["H", 0.6667, 0.6667, 0.3209], ["H", 0.6667, 0.1667, 0.3209], ["H", 0.8333, 0.5, 0.3209], ["H", 0.0, 0.8333, 0.3209], ["H", 1.0, 0.3333, 0.3209], ["Ga", 0.9991, 0.4924, 0.0021], ["Ga", 0.1586, 0.8262, 0.9981], ["Ga", 0.0011, 0.0028, 0.0018], ["Ga", 0.1727, 0.3334, 0.0008], ["Ga", 0.3298, 0.6634, 0.0012], ["Ga", 0.334, 0.1636, 0.0002], ["Ga", 0.5035, 0.5, 0.0009], ["Ga", 0.6659, 0.8338, 0.9981], ["Ga", 0.4953, 0.9964, 0.9982], ["Ga", 0.6662, 0.3327, 0.9997], ["Ga", 0.8295, 0.6615, 0.0008], ["Ga", 0.8342, 0.1643, 1.0], ["N", 0.1633, 0.6642, 0.0132], ["N", 0.3289, 0.9926, 0.0122], ["N", 0.1693, 0.1668, 0.0138], ["N", 0.3361, 0.4997, 0.0136], ["N", 0.4997, 0.8329, 0.0121], ["N", 0.5009, 0.3314, 0.0131], ["N", 0.6677, 0.6699, 0.0129], ["N", 0.8304, 0.9979, 0.0129], ["N", 0.6654, 0.1641, 0.0115], ["N", 0.8322, 0.4965, 0.0134], ["N", 0.9963, 0.8312, 0.0129], ["N", 0.0017, 0.3265, 0.0135], ["Ga", 0.1665, 0.6674, 0.052], ["Ga", 0.3326, 0.9985, 0.0514], ["Ga", 0.1675, 0.1671, 0.0523], ["Ga", 0.3337, 0.4999, 0.0523], ["Ga", 0.5006, 0.8339, 0.0514], ["Ga", 0.5001, 0.333, 0.052], ["Ga", 0.667, 0.668, 0.0519], ["Ga", 0.8323, 0.9994, 0.0519], ["Ga", 0.6661, 0.1661, 0.0513], ["Ga", 0.8327, 0.4995, 0.0522], ["Ga", 0.9999, 0.8329, 0.0519], ["Ga", 0.0004, 0.3319, 0.0523], ["N", 0.0, 0.5, 0.0649], ["N", 0.1667, 0.8333, 0.0649], ["N", 0.0, 0.0, 0.0649], ["N", 0.1667, 0.3333, 0.0649], ["N", 0.3333, 0.6667, 0.0649], ["N", 0.3333, 0.1667, 0.0649], ["N", 0.5, 0.5, 0.0649], ["N", 0.6667, 0.8333, 0.0649], ["N", 0.5, 0.0, 0.0649], ["N", 0.6667, 0.3333, 0.0649], ["N", 0.8333, 0.6667, 0.0649], ["N", 0.8333, 0.1667, 0.0649], ["Ga", 0.0, 0.5, 0.1041], ["Ga", 0.1667, 0.8333, 0.1041], ["Ga", 0.0, 0.0, 0.1041], ["Ga", 0.1667, 0.3333, 0.1041], ["Ga", 0.3333, 0.6667, 0.1041], ["Ga", 0.3333, 0.1667, 0.1041], ["Ga", 0.5, 0.5, 0.1041], ["Ga", 0.6667, 0.8333, 0.1041], ["Ga", 0.5, 0.0, 0.1041], ["Ga", 0.6667, 0.3333, 0.1041], ["Ga", 0.8333, 0.6667, 0.1041], ["Ga", 0.8333, 0.1667, 0.1041], ["N", 0.1667, 0.6667, 0.1169], ["N", 0.3333, 1.0, 0.1169], ["N", 0.1667, 0.1667, 0.1169], ["N", 0.3333, 0.5, 0.1169], ["N", 0.5, 0.8333, 0.1169], ["N", 0.5, 0.3333, 0.1169], ["N", 0.6667, 0.6667, 0.1169], ["N", 0.8333, 1.0, 0.1169], ["N", 0.6667, 0.1667, 0.1169], ["N", 0.8333, 0.5, 0.1169], ["N", 0.0, 0.8333, 0.1169], ["N", 1.0, 0.3333, 0.1169], ["Ga", 0.1667, 0.6667, 0.1562], ["Ga", 0.3333, 1.0, 0.1562], ["Ga", 0.1667, 0.1667, 0.1562], ["Ga", 0.3333, 0.5, 0.1562], ["Ga", 0.5, 0.8333, 0.1562], ["Ga", 0.5, 0.3333, 0.1562], ["Ga", 0.6667, 0.6667, 0.1562], ["Ga", 0.8333, 1.0, 0.1562], ["Ga", 0.6667, 0.1667, 0.1562], ["Ga", 0.8333, 0.5, 0.1562], ["Ga", 0.0, 0.8333, 0.1562], ["Ga", 1.0, 0.3333, 0.1562], ["N", 0.0, 0.5, 0.169], ["N", 0.1667, 0.8333, 0.169], ["N", 0.0, 0.0, 0.169], ["N", 0.1667, 0.3333, 0.169], ["N", 0.3333, 0.6667, 0.169], ["N", 0.3333, 0.1667, 0.169], ["N", 0.5, 0.5, 0.169], ["N", 0.6667, 0.8333, 0.169], ["N", 0.5, 0.0, 0.169], ["N", 0.6667, 0.3333, 0.169], ["N", 0.8333, 0.6667, 0.169], ["N", 0.8333, 0.1667, 0.169], ["Ga", 0.0, 0.5, 0.2082], ["Ga", 0.1667, 0.8333, 0.2082], ["Ga", 0.0, 0.0, 0.2082], ["Ga", 0.1667, 0.3333, 0.2082], ["Ga", 0.3333, 0.6667, 0.2082], ["Ga", 0.3333, 0.1667, 0.2082], ["Ga", 0.5, 0.5, 0.2082], ["Ga", 0.6667, 0.8333, 0.2082], ["Ga", 0.5, 0.0, 0.2082], ["Ga", 0.6667, 0.3333, 0.2082], ["Ga", 0.8333, 0.6667, 0.2082], ["Ga", 0.8333, 0.1667, 0.2082], ["N", 0.1667, 0.6667, 0.2211], ["N", 0.3333, 1.0, 0.2211], ["N", 0.1667, 0.1667, 0.2211], ["N", 0.3333, 0.5, 0.2211], ["N", 0.5, 0.8333, 0.2211], ["N", 0.5, 0.3333, 0.2211], ["N", 0.6667, 0.6667, 0.2211], ["N", 0.8333, 1.0, 0.2211], ["N", 0.6667, 0.1667, 0.2211], ["N", 0.8333, 0.5, 0.2211], ["N", 0.0, 0.8333, 0.2211], ["N", 1.0, 0.3333, 0.2211], ["H", 0.3333, 1.0, 0.2415], ["H", 0.1667, 0.1667, 0.2415], ["H", 0.3333, 0.5, 0.2415], ["H", 0.5, 0.8333, 0.2415], ["H", 0.6667, 0.6667, 0.2415], ["H", 0.6667, 0.1667, 0.2415], ["H", 0.8333, 0.5, 0.2415], ["H", 0.0, 0.8333, 0.2415], ["H", 1.0, 0.3333, 0.2415], ["Mg", 0.518, 0.3358, 0.6171], ["O", 0.0423, 0.1818, 0.9211], ["O", 0.242, 0.0852, 0.9123], ["N", 0.514, 0.4833, 0.6411], ["N", 0.4349, 0.0613, 0.8662], ["Mg", 0.9543, 0.8376, 0.9504], ["Mg", 0.5635, 0.2624, 0.7814], ["O", 0.1709, 0.0131, 0.8175], ["N", 0.7197, 0.9982, 0.8416], ["O", 0.5142, 0.2015, 0.6461], ["O", 0.3773, 0.2182, 0.7589], ["In", 0.3213, 0.4772, 0.6312], ["N", 0.913, 0.3886, 0.8507], ["In", 0.9489, 0.8187, 0.7209], ["O", 0.0601, 0.4451, 0.9116], ["O", 0.7738, 0.6645, 0.696], ["In", 0.2447, 0.6241, 0.8972], ["N", 0.5171, 0.0142, 0.6026], ["O", 0.8229, 0.6336, 0.7472], ["In", 0.4159, 0.2175, 0.8867], ["O", 0.6397, 0.3953, 0.8119], ["O", 0.439, 0.481, 0.7951], ["N", 0.237, 0.8229, 0.7584], ["In", 0.4583, 0.5307, 0.8828], ["In", 0.4731, 0.8112, 0.9424], ["N", 0.9787, 0.6829, 0.8074], ["Mg", 0.8457, 0.4679, 0.7415], ["O", 0.1786, 0.9577, 0.645], ["O", 0.1909, 0.3402, 0.9634], ["O", 0.3641, 0.109, 0.6955], ["O", 0.0862, 0.7642, 0.6996], ["O", 0.8407, 0.1688, 0.9616], ["Mg", 0.4842, 0.0658, 0.6741], ["Mg", 0.3828, 0.1038, 0.8298], ["O", 0.3549, 0.6679, 0.6], ["In", 0.6965, 0.978, 0.7979], ["Mg", 0.5492, 0.6706, 0.7823], ["In", 0.8915, 0.7736, 0.782], ["Mg", 0.4692, 0.2327, 0.7252], ["O", 0.0541, 0.2339, 0.8102], ["Mg", 0.8287, 0.0059, 0.6198], ["In", 0.3434, 0.0156, 0.6182], ["In", 0.5203, 0.8428, 0.6195], ["O", 0.8246, 0.1688, 0.6003], ["O", 0.2513, 0.7105, 0.8574], ["N", 0.2238, 0.2783, 0.6586], ["O", 0.0161, 0.9794, 0.6934], ["O", 0.0013, 0.5104, 0.5992], ["In", 0.417, 0.3042, 0.671], ["In", 0.1211, 0.6591, 0.7849], ["N", 0.5122, 0.6229, 0.8459], ["Mg", 0.0413, 0.834, 0.8362], ["Mg", 0.3577, 0.5053, 0.949], ["Mg", 0.1755, 0.9592, 0.6832], ["In", 0.3004, 0.9781, 0.9419], ["Mg", 0.0791, 0.3792, 0.7855], ["N", 0.0312, 0.9505, 0.7563], ["O", 0.1963, 0.5621, 0.6459], ["N", 0.488, 0.9951, 0.9589], ["In", 0.6153, 0.057, 0.871], ["Mg", 0.1248, 0.5128, 0.8454], ["O", 0.8297, 0.3603, 0.6432], ["N", 0.4483, 0.0689, 0.7947], ["O", 0.9039, 0.1648, 0.6527], ["O", 0.8399, 0.6612, 0.5971], ["In", 0.0417, 0.1651, 0.6811], ["O", 0.8283, 0.6865, 0.8503], ["Mg", 0.4024, 0.5579, 0.7118], ["Mg", 0.5003, 0.4412, 0.8272], ["Mg", 0.2678, 0.879, 0.8776], ["Mg", 0.4149, 0.8972, 0.778], ["In", 0.6847, 0.6628, 0.6577], ["In", 0.9119, 0.1909, 0.8411], ["In", 0.8819, 0.719, 0.8909], ["In", 0.9867, 0.1139, 0.7532], ["O", 0.8268, 0.6479, 0.9633], ["O", 0.3258, 0.6489, 0.9647], ["O", 0.1732, 0.8181, 0.5995], ["In", 0.7319, 0.1547, 0.7334], ["O", 0.0857, 0.8674, 0.8738], ["O", 0.2345, 0.4605, 0.8711], ["N", 0.1645, 0.3463, 0.6029], ["N", 0.3435, 0.1886, 0.5999], ["Mg", 0.0238, 0.3268, 0.9462], ["N", 0.9903, 0.9943, 0.6032], ["In", 0.8305, 0.5049, 0.8289], ["O", 0.707, 0.8627, 0.6486], ["O", 0.3228, 0.1522, 0.9641], ["O", 0.1913, 0.5486, 0.8084], ["O", 0.6793, 0.847, 0.5978], ["N", 0.6544, 0.095, 0.6951], ["O", 0.0145, 0.4826, 0.7584], ["N", 0.8421, 0.5393, 0.9126], ["In", 0.9902, 0.3384, 0.6232], ["In", 0.1657, 0.1644, 0.6203], ["In", 0.845, 0.0097, 0.9367], ["O", 0.6767, 0.354, 0.598], ["O", 0.6683, 0.3357, 0.9621], ["O", 0.366, 0.2669, 0.8458], ["In", 0.2391, 0.0104, 0.7757], ["Mg", 0.1786, 0.1698, 0.9459], ["O", 0.6566, 0.2983, 0.7442], ["Mg", 0.9175, 0.5984, 0.6823], ["O", 0.0018, 0.0164, 0.965], ["Mg", 0.8324, 0.2728, 0.6775], ["N", 0.4907, 0.4016, 0.908], ["O", 0.237, 0.5838, 0.7098], ["In", 0.711, 0.7881, 0.8403], ["O", 0.9533, 0.2111, 0.7147], ["Mg", 0.3784, 0.6804, 0.8283], ["O", 0.5159, 0.511, 0.9645], ["Mg", 0.1822, 0.7119, 0.7254], ["O", 0.9029, 0.4384, 0.7044], ["O", 0.153, 0.3319, 0.7527], ["Mg", 0.0613, 0.0239, 0.8933], ["O", 0.0492, 0.1495, 0.8646], ["O", 0.3189, 0.8263, 0.9123], ["N", 0.8898, 0.876, 0.914], ["Mg", 0.6472, 0.569, 0.7257], ["Mg", 0.8373, 0.5094, 0.618], ["Mg", 0.3135, 0.6798, 0.6742], ["N", 0.1233, 0.8139, 0.9599], ["In", 0.8579, 0.3804, 0.8926], ["O", 0.4838, 0.7953, 0.7962], ["In", 0.9967, 0.8233, 0.6201], ["O", 0.4343, 0.8748, 0.6588], ["O", 0.6684, 0.8559, 0.9603], ["N", 0.8139, 0.128, 0.7684], ["O", 0.5009, 0.6891, 0.6841], ["N", 0.7421, 0.8096, 0.7978], ["In", 0.6499, 0.4861, 0.939], ["In", 0.6234, 0.9043, 0.6818], ["Mg", 0.1803, 0.6534, 0.6132], ["Mg", 0.0648, 0.4145, 0.7245], ["Mg", 0.0975, 0.3009, 0.891], ["In", 0.9961, 0.6122, 0.9443], ["O", 0.9924, 0.4598, 0.9662], ["O", 0.8795, 0.6554, 0.6476], ["O", 0.42, 0.6332, 0.9159], ["O", 0.4733, 0.4049, 0.7097], ["In", 0.6649, 0.1693, 0.9432], ["N", 0.7418, 0.1648, 0.9045], ["Mg", 0.6774, 0.2027, 0.6189], ["In", 0.3574, 0.3911, 0.7602], ["Mg", 0.1703, 0.1816, 0.8327], ["O", 0.5078, 0.6008, 0.7447]]}, "definitions": "The barrier for holes is the channel's valence edge less the insulator's, and that for electrons is the insulator's conduction edge less the channel's. By our own rule, the glass's valence edge passes over one filled level for every 20 anions, which in oxides usually puts it 0.2 to 0.7 eV under the highest, and with nitrogen can put it further. Its conduction edge passes over up to as many empty levels that are spread over fewer than ten atoms.", "run_times": ["r²SCAN and HSE06 on the channel's crystal (4 atoms): 11 s on 16 vCPUs (Intel Xeon).", "melt, quench and vibrations of the glass with PET-MAD, 6 runs (129 atoms): 2,759 to 9,481 s each on 4 vCPUs (AMD EPYC).", "r²SCAN relaxation of the glass in the DFT code, with no result, 2 runs: 145 to 755 s each on 16 vCPUs (AMD EPYC).", "r²SCAN relaxation of the glass in the DFT code, 4 runs (129 atoms): 203 to 633 s each on 16 vCPUs (AMD EPYC, Intel Xeon).", "levels of the glass in the DFT code, once with HSE06 and twice with dielectric-dependent PBE0, 4 runs (129 atoms): 451 to 927 s each on 16 vCPUs (AMD EPYC, Intel Xeon).", "melt and quench of the insulator on the channel with PET-MAD, 10 runs (314 atoms): 1,053 to 3,065 s each on 16 vCPUs (AMD EPYC, Intel Xeon).", "r²SCAN relaxation of the stack in the DFT code, 10 runs (404 atoms): 424 to 1,128 s each on 16 vCPUs (AMD EPYC, Intel Xeon)."]}